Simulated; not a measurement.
{"property": "core-level binding energies and their shifts (XPS)", "surface": "bare MgO(100)", "species": "Ti(NMe2)4 (tetrakis(dimethylamido)titanium), adsorbed whole. Its Ti is bonded to 1 O of the surface; 3 of its N are each bonded to 1 Mg of the surface.", "structure_from": "r²SCAN+rVV10 in our DFT code relaxed it, after a search with a learned potential. It's the lowest structure found in which the adsorbate stays whole, and its reactions, which may lead lower, weren't searched for. In that functional it lies at -1.24 eV from the clean slab and the free adsorbate.", "series": ["Core levels after adsorption of compounds of Ti on bare MgO(100), changing the ligands", "Core levels after adsorption of the compounds M(NMe2)4 on bare MgO(100), changing the central atom M", "Core levels after adsorption of Ti(NMe2)4 on bare oxides, changing the oxide"], "slab": "The slab was cut from the bulk crystal, with 3 planes, of which the lowest is held. Its back is bare and relaxed. Here its cell has 48 Mg, 48 O, Ti, 8 C, 4 N and 24 H in all, on 1.41 nm², which makes 0.71 of the added species per nm².", "definition": "A binding energy is the energy that takes one electron out of that atom's core shell, with the other electrons relaxed and the nuclei held, as in the main line of an X-ray photoelectron spectrum (XPS). It counts from the clean face's vacuum level, with the substrate's own lines held where they are on the clean face, as spectra are aligned in practice. A measured spectrum counts from the sample's Fermi level, and so lies several eV lower, so it's the distances between the lines here, the substrate's included, that compare with one. A shift is this line less the other, so that a positive one is a higher binding energy. Its initial-state part is the change in the depth of the shell's Kohn–Sham level without a hole, and its final-state part is the rest, which is negative where the hole is better screened. Satellites, multiplets and vibrations are left out.", "method": "Plane-wave PAW DFT in VASP 6.6.1, in r²SCAN, HSE06 and PBEsol, all on that one structure, with a cutoff of 450 eV, real-space projectors, Gaussian smearing of 0.05 eV, the Γ point, and the Coulomb kernel cut off across the vacuum. The PAW files are Mg_GW, O, Ti_sv, C, N_GW and H. Each energy is the difference of two self-consistent total energies, with and without the hole (ΔSCF). The hole is spherical and has no spin, and the rest of the core is frozen. The runs have no spin. The electron leaves the slab. Our own classical correction turns the thin slab, with a hole in every cell, into a thick solid with one hole. It treats the hole as a charge in a layered dielectric (after Komsa and Pasquarello, Phys. Rev. Lett. 110, 095505, 2013), whose permittivity is the slab's own answer to a field in r²SCAN. With a hole the bands' fillings are held, with few or no empty bands, so VASP's warnings of too few bands and of their order are expected. The energy is minimised until a step gains under 3 meV, or for at most 16 steps (twice, if those still gain over 30), in PBEsol from the ground state's orbitals, and then in each other functional from the last one's. That aims at the state which grows out of the ground state, though where the hole pulls an empty level down, electrons can drift into it. Charges are Bader's, from critic2, and count the hole's own. They're only a rough guide to a shift, since a hole makes its atom's basin swell, and the border between two atoms of one element moves easily. So a species' gain of Bader electrons overstates what the hole draws from the slab, most of all where its atom is bonded to the surface. A bond here is a distance within about 0.4 Å of the sum of two covalent radii.", "scale": "The calculation gives only differences, so each functional is made to match one measured line of each element, which no shift depends on: Ti 2p3/2 at 453.8 eV from the Fermi level in titanium (as given by the X-Ray Data Booklet), with HSE06 made to match r²SCAN on TiCl4 gas instead; N 1s at 405.52 eV in NH3 gas (as given by Jana and Herbert, 2023); C 1s at 290.84 eV in CH4 gas (as given by Wang and Chong, 2025); Mg 2p3/2 at 49.5 eV from the Fermi level in magnesium (as given by the X-Ray Data Booklet), with HSE06 made to match r²SCAN on MgCp2 gas instead; O 1s at 539.9 eV in H2O gas (as given by Ozaki et al., 2016). ", "known_errors": "Our lab check was on OH, water and small molecules on oxides, half of them on TiO₂. r²SCAN missed 14 measured shifts between two lines of one element in one sample by 0.30 eV on average, or 11% of their mean size (HSE06 by 0.31 eV and PBEsol by 0.29 eV), and by 1.1 at most, and had the right sign in 14 of the 14 of 0.2 eV or more. It missed 4 distances between lines of unlike elements by 0.34 eV on average, or 0.16% (HSE06 by 0.26 eV and PBEsol by 0.53 eV), and by 0.5 at most. That met our own marks. It had no case like this one, with such a species on this sort of substrate, so these values' errors may be larger. A transition metal's own line in a compound is less sure: r²SCAN missed 6 measured shifts of Ti, Cr, Fe and Co between gases by 0.45 eV on average, or 18% (HSE06 by 0.30 eV). The scale of Ti and Mg is set in a metallic crystal, and carries over to other materials less well. On such scales r²SCAN's binding energies of gases were off from measurements by -0.1 to +0.1 eV for Sn, -1.2 to -0.3 eV for Ti, -1.1 to -0.3 eV for Cr, +0.3 to +0.4 eV for Fe and +0.2 to +0.9 eV for Co (at most 0.3%), and no other element was tested. A distance between such a line and another element's has that error too, and shifts between like compounds should be surer. On the molecules by which we chose the PAW files, r²SCAN's shifts differed on average from those of all-electron PySCF, whose whole core relaxes, by 0.09 eV for Ti (3%; 3 molecules; 0.10 eV in the final-state part alone), 0.04 eV for N (1%; 8 molecules; 0.02 eV in the final-state part alone), 0.05 eV for C (1%; 10 molecules; 0.03 eV in the final-state part alone), 0.29 eV for Mg (12%; 4 molecules; 0.07 eV in the final-state part alone) and 0.03 eV for O (2%; 8 molecules; 0.05 eV in the final-state part alone). In tests on a few insulators and semiconductors, a line moved by 0.03 eV on average and 0.16 at most with the holes twice as far apart, at the same coverage (21 holes, in PBEsol); by 0.03 eV on average and 0.10 at most with a thicker slab (9 holes, in PBEsol); by 0.01 eV on average and 0.08 at most with a finer k-mesh (15 holes, in PBEsol); by 0.03 eV on average and 0.13 at most with a cutoff of 600 eV and exact projectors (9 holes, in r²SCAN). Between our thin slabs of one compound, the distance of the substrate's own lines from each other varies by up to about 0.4 eV (0.7 in SrTiO₃). No shift of a surface species from a free molecule was checked against measurements, and such a one also has the error of the face's vacuum level. The lines are for this coverage, and include the field of the species in the other cells. In three PBEsol tests outside metals, a quarter of the coverage moved a line by 0.14 to 0.37 eV, or 14 to 27% of the species' change to the vacuum level. A line also depends on its structure: bonds 0.02 Å shorter moved one molecule's Hf 4f by 0.22 eV.", "substrate": {"about": "Its own lines are of a hole on one atom near the clean slab's middle, which is only 2 Å under its outermost atoms, moved by their initial-state shifts to the mean of that element's atoms there.", "binding_energy_eV": {"Mg 2p3/2": {"r²SCAN": 53.14, "HSE06": 53.14, "PBEsol": 53.01}, "O 1s": {"r²SCAN": 533.87, "HSE06": 533.69, "PBEsol": 534.04}}, "electronic_permittivity_in_the_slab's_middle_in_r²SCAN": 3.1, "change_of_the_vacuum_level_from_the_clean_face's_in_r²SCAN_eV": -0.21}, "lines": [{"line": "Ti 2p3/2", "atom": "Ti1", "which_is": "Ti in Ti(NMe2)4, bonded to 4 N, and to O of the surface", "atoms_like_it_with_itself": 1, "bond_lengths_ang": {"N": [1.96, 1.97, 2.05, 2.05], "surface O": [2.19]}, "height_over_the_clean_face's_outermost_heavy_atom_ang": 2.5, "binding_energy_eV": {"r²SCAN": 460.69, "HSE06": 460.72, "PBEsol": 460.38}, "shifts": [{"from": "free Ti(NMe2)4's Ti bonded to 4 N", "eV": {"r²SCAN": 0.12, "HSE06": 0.16, "PBEsol": 0.08}, "initial-state_part_in_r²SCAN_eV": 1.17, "final-state_part_in_r²SCAN_eV": -1.05}], "in_r²SCAN": {"bader_charge_without_and_with_the_hole_e": [2.08, 1.78], "species'_gain_of_bader_electrons_with_the_hole": 0.24, "correction_for_the_hole's_images_already_included_eV": 2.33}}, {"line": "N 1s", "atom": "N2", "which_is": "N in Ti(NMe2)4, bonded to 2 C and Ti, and to Mg of the surface", "atoms_like_it_with_itself": 2, "bond_lengths_ang": {"C": [1.46, 1.46], "Ti": [2.05], "surface Mg": [2.32]}, "height_over_the_clean_face's_outermost_heavy_atom_ang": 2.5, "binding_energy_eV": {"r²SCAN": 402.37, "HSE06": 402.41, "PBEsol": 402.52}, "shifts": [{"from": "free Ti(NMe2)4's N bonded to 2 C and Ti", "eV": {"r²SCAN": -0.47, "HSE06": -0.49, "PBEsol": -0.48}, "initial-state_part_in_r²SCAN_eV": 0.31, "final-state_part_in_r²SCAN_eV": -0.78}], "in_r²SCAN": {"bader_charge_without_and_with_the_hole_e": [-1.29, -1.22], "species'_gain_of_bader_electrons_with_the_hole": 0.14, "correction_for_the_hole's_images_already_included_eV": 2.3}}, {"line": "N 1s", "atom": "N3", "which_is": "N in Ti(NMe2)4, bonded to 2 C and Ti, and to Mg of the surface", "atoms_like_it_with_itself": 1, "bond_lengths_ang": {"C": [1.46, 1.46], "Ti": [1.96], "surface Mg": [2.36]}, "height_over_the_clean_face's_outermost_heavy_atom_ang": 2.4, "binding_energy_eV": {"r²SCAN": 402.8, "HSE06": 402.81, "PBEsol": 402.95}, "shifts": [{"from": "free Ti(NMe2)4's N bonded to 2 C and Ti", "eV": {"r²SCAN": -0.04, "HSE06": -0.09, "PBEsol": -0.05}, "initial-state_part_in_r²SCAN_eV": 0.84, "final-state_part_in_r²SCAN_eV": -0.88}], "in_r²SCAN": {"bader_charge_without_and_with_the_hole_e": [-1.27, -1.2], "species'_gain_of_bader_electrons_with_the_hole": 0.15, "correction_for_the_hole's_images_already_included_eV": 2.28}}, {"line": "C 1s", "atom": "C4", "which_is": "C in Ti(NMe2)4, bonded to 3 H and N", "atoms_like_it_with_itself": 8, "bond_lengths_ang": {"H": [1.09, 1.1, 1.1], "N": [1.45]}, "height_over_the_clean_face's_outermost_heavy_atom_ang": 5.3, "binding_energy_eV": {"r²SCAN": 290.12, "HSE06": 290.13, "PBEsol": 290.1}, "shifts": [{"from": "free Ti(NMe2)4's C bonded to 3 H and N (the mean of 8 such atoms, at 290.83 eV in r²SCAN, which lie from 290.77 to 290.88)", "eV": {"r²SCAN": -0.71, "HSE06": -0.72, "PBEsol": -0.7}, "initial-state_part_in_r²SCAN_eV": 0.15, "final-state_part_in_r²SCAN_eV": -0.86}], "in_r²SCAN": {"bader_charge_without_and_with_the_hole_e": [0.48, -0.74], "species'_gain_of_bader_electrons_with_the_hole": 0.15, "range_of_the_like_atoms'_initial-state_shifts_from_this_one_eV": [-0.09, 0.19], "correction_for_the_hole's_images_already_included_eV": 2.51}}, {"line": "N 1s", "atom": "N5", "which_is": "N in Ti(NMe2)4, bonded to 2 C and Ti", "atoms_like_it_with_itself": 1, "bond_lengths_ang": {"C": [1.44, 1.45], "Ti": [1.97]}, "height_over_the_clean_face's_outermost_heavy_atom_ang": 4.5, "binding_energy_eV": {"r²SCAN": 402.08, "HSE06": 402.11, "PBEsol": 402.27}, "shifts": [{"from": "free Ti(NMe2)4's N bonded to 2 C and Ti", "eV": {"r²SCAN": -0.76, "HSE06": -0.79, "PBEsol": -0.73}, "initial-state_part_in_r²SCAN_eV": 0.11, "final-state_part_in_r²SCAN_eV": -0.87}], "in_r²SCAN": {"bader_charge_without_and_with_the_hole_e": [-1.22, -1.19], "species'_gain_of_bader_electrons_with_the_hole": 0.17, "correction_for_the_hole's_images_already_included_eV": 2.43}}, {"line": "Mg 2p3/2", "atom": "Mg6", "which_is": "surface Mg bonded to 5 O, and to N of the species", "atoms_like_it_with_itself": 3, "bond_lengths_ang": {"O": [2.08, 2.11, 2.14, 2.15, 2.27], "species N": [2.33]}, "height_over_the_clean_face's_outermost_heavy_atom_ang": 0.2, "binding_energy_eV": {"r²SCAN": 53.51, "HSE06": 53.57, "PBEsol": 53.35}, "shifts": [{"from": "the substrate's own line", "eV": {"r²SCAN": 0.37, "HSE06": 0.43, "PBEsol": 0.34}, "initial-state_part_in_r²SCAN_eV": 0.34, "final-state_part_in_r²SCAN_eV": 0.03}], "in_r²SCAN": {"bader_charge_without_and_with_the_hole_e": [1.68, 2.25], "correction_for_the_hole's_images_already_included_eV": 2.1}}, {"line": "O 1s", "atom": "O7", "which_is": "surface O bonded to 4 Mg, and to Ti of the species", "atoms_like_it_with_itself": 1, "bond_lengths_ang": {"Mg": [2.15, 2.15, 2.2, 2.2], "species Ti": [2.19]}, "height_over_the_clean_face's_outermost_heavy_atom_ang": 0.4, "binding_energy_eV": {"r²SCAN": 533.88, "HSE06": 533.79, "PBEsol": 534.01}, "shifts": [{"from": "the substrate's own line", "eV": {"r²SCAN": 0.01, "HSE06": 0.09, "PBEsol": -0.03}, "initial-state_part_in_r²SCAN_eV": 0.67, "final-state_part_in_r²SCAN_eV": -0.66}], "in_r²SCAN": {"bader_charge_without_and_with_the_hole_e": [-1.59, -0.94], "correction_for_the_hole's_images_already_included_eV": 2.14}}], "agreement_of_the_functionals": {"shifts_whose_sign_they_agree_on": 4, "shifts_whose_sign_they_disagree_on": 0, "other_shifts_within_0.1_eV_of_zero_in_one_or_more": 3, "their_mean_span": "0.06 eV, or 18% of the shifts' mean size"}, "clean_face's_top_atoms'_binding_energies_in_r²SCAN_eV": ["O bonded to 5 Mg, 0.0 Å deep: 533.71", "Mg bonded to 5 O, 0.0 Å deep: 53.87"], "structure": {"about": "In Å, with z along the outward normal. The atoms with lines are numbered, and the rest of the species and the slab's nearest atoms follow.", "cell_ang": [[11.866, 0.0, 0.0], [0.0, 11.866, 0.0], [0.0, 0.0, 21.0]], "atoms": ["Ti1 0.00 0.00 0.00", "N2 1.91 -0.74 -0.08", "N3 -1.40 -1.36 -0.16", "C4 0.88 0.82 2.72", "N5 -0.02 -0.03 1.97", "Mg6 -1.15 1.90 -2.35", "O7 0.34 0.35 -2.14", "C 0.27 2.94 0.27", "N -0.71 1.92 -0.07", "C -1.90 2.21 0.73", "H -0.01 3.92 -0.13", "H 0.38 3.04 1.36", "H 1.26 2.72 -0.15", "H -1.70 2.15 1.81", "H -2.72 1.54 0.50", "H -2.25 3.23 0.51", "C 2.15 -1.96 0.68", "C 2.98 0.18 0.28", "H 2.09 -1.80 1.77", "H 1.43 -2.74 0.42", "H 3.14 -2.36 0.45", "H 2.82 1.18 -0.12", "H 3.95 -0.16 -0.13", "H 3.11 0.26 1.37", "C -0.82 -0.78 2.92", "H 1.51 1.42 2.07", "H 1.54 0.22 3.37", "H 0.32 1.51 3.38", "H -1.52 -1.45 2.43", "H -0.19 -1.38 3.58", "H -1.40 -0.10 3.56", "C -1.14 -2.77 0.17", "C -2.79 -1.04 0.16", "H -1.03 -2.94 1.24", "H -1.98 -3.38 -0.18", "H -0.24 -3.11 -0.34", "H -2.98 -0.94 1.23", "H -3.08 -0.12 -0.34", "H -3.44 -1.84 -0.21", "O -2.63 3.35 -2.52", "O 0.37 3.34 -2.60", "O -2.64 0.38 -2.54", "Mg 1.88 -1.13 -2.36", "Mg -1.20 -1.18 -2.50", "Mg 1.86 1.87 -2.59", "O -1.12 1.83 -4.62", "O 0.36 -2.62 -2.54", "Mg 0.34 0.35 -4.68", "Mg -4.12 -1.12 -2.60", "O 3.33 0.39 -2.60", "O -2.65 -2.63 -2.59", "Mg -1.14 -4.10 -2.60", "Mg 4.80 -1.12 -2.60", "Mg -1.13 4.82 -2.60", "Mg -4.10 1.85 -2.59", "O 3.34 -2.61 -2.53", "Mg -2.61 3.32 -4.64", "Mg 0.34 3.32 -4.65", "Mg -2.60 0.38 -4.63", "Mg 1.83 4.82 -2.60", "Mg 1.84 -4.09 -2.59", "O 3.32 3.33 -2.53", "O -1.12 -1.11 -4.62"]}, "run_times": ["the ground state of a slab in VASP, in PBEsol and then r²SCAN and then HSE06, with its answer to a field (133 atoms): 839 s on 16 vCPUs (AMD EPYC).", "a core hole of a slab in VASP, in PBEsol and then r²SCAN and then HSE06, 7 runs (133 atoms): 437 to 784 s each on 16 vCPUs (AMD EPYC, Intel Xeon)."]}